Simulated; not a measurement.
{"formula": "MgScInTe3", "space_group": "Cmcm", "property": "phonon spectrum", "method": {"name": "harmonic phonons by finite displacements in r²SCAN+rVV10", "program": "Our DFT code for the forces and phonopy 4.13 for the interpolation, with our own scripts for the force constants and sums", "known_error": "In our tests of r²SCAN, 11 of 136 crystals with a measured structure had an imaginary mode, and in 7 crystals whose lowest mode was at 20i to 73i cm⁻¹, VASP's lay within 9 cm⁻¹ of it."}, "notes": ["The force constants are from frozen waves at 6 distinct wavevectors, on a superlattice that is at least 8 Å across.", "The LO–TO splitting is from Born charges and ε∞ found by perturbation theory in our DFT code with r²SCAN.", "The optical frequencies at Γ are without the shift of the longitudinal modes.", "The zone's boundary is listed only where a wave doubles the cell.", "The dispersion's lines are in the reciprocal axes of the conventional cell, and run from Γ up to the wave that doubles the primitive cell. A point with * is interpolated, which is least sure for the lowest branches, and can make a real mode imaginary. At ζ = 0 the longitudinal modes have their shift for that direction. On a superlattice under 10 Å across, a low mode with * can be off by half or more, as one was in our test of HfVGe. A mode with * that lies below the lowest calculated one may be the interpolation's own error.", "A negative frequency is an imaginary one.", "Wavevectors q are in the reciprocal axes of the conventional cell. After ≡ comes the shortest equivalent one.", "The values leave out spin–orbit coupling.", "The remaining notes are on the crystal's structure and ground state.", "Without spin–orbit coupling, a narrow gap in r²SCAN+rVV10 of a compound of Sb, Te, Hg or Tl can be too wide as well as too narrow."], "caution": "Some of these results are doubtful; see the notes after them.", "values": {"has_imaginary_modes": true, "most_imaginary_frequency_cm-1": -15, "most_imaginary_at": "q = (1/2, 1/2, 0)", "highest_frequency_cm-1": 308, "optical_frequencies_at_gamma_cm-1": [-14, 24, 28, 34, 34, 41, 50, 52, 68, 70, 72, 76, 78, 82, 83, 94, 96, 105, 119, 120, 128, 145, 149, 151, 169, 194, 209, 243, 244, 257, 277, 300, 301], "highest_longitudinal_frequency_at_gamma_cm-1": 307, "frequencies_at_zone_boundary_cm-1": {"q = (1/2, 1/2, 0)": [-15, -15, 37, 37, 49, 54, 57, 60, 60, 63, 72, 73, 76, 80, 82, 82, 87, 87, 92, 96, 108, 116, 125, 132, 143, 146, 148, 162, 181, 195, 252, 254, 257, 276, 292, 308], "q = (1/2, 1/2, 1/2)": [-14, -14, 38, 38, 51, 51, 57, 57, 66, 66, 66, 66, 81, 81, 81, 81, 91, 91, 94, 94, 108, 108, 128, 128, 147, 147, 157, 157, 189, 189, 253, 253, 266, 266, 301, 301], "q = (1, 0, 0) ≡ (0, 1, 0)": [-10, 7, 26, 27, 29, 39, 42, 44, 52, 56, 56, 63, 65, 70, 75, 77, 77, 78, 91, 96, 107, 116, 123, 127, 145, 149, 151, 173, 195, 211, 243, 245, 260, 291, 297, 305], "q = (0, 0, 1/2)": [10, 10, 22, 22, 32, 32, 37, 37, 50, 50, 60, 60, 73, 73, 76, 76, 82, 82, 88, 88, 112, 112, 125, 125, 150, 150, 174, 174, 208, 208, 244, 244, 266, 266, 304, 304], "q = (1, 0, 1/2) ≡ (0, 1, 1/2)": [13, 13, 28, 28, 39, 39, 47, 47, 51, 51, 61, 61, 66, 66, 73, 73, 77, 77, 89, 89, 109, 109, 125, 125, 150, 150, 169, 169, 203, 203, 244, 244, 273, 273, 303, 303]}, "dispersion_cm-1": {"(ζ, 0, 0)": {"ζ = 0": [-14, 0, 0, 0, 24, 34, 34, 41, 45, 50, 52, 67, 70, 72, 76, 79, 82, 83, 94, 96, 105, 119, 120, 128, 145, 151, 169, 194, 197, 209, 243, 255, 257, 277, 300, 301], "ζ = 5/12*": [-17, -9, 40, 47, 49, 50, 53, 60, 61, 62, 66, 72, 78, 80, 81, 82, 84, 87, 94, 95, 104, 115, 125, 130, 143, 152, 152, 162, 180, 197, 253, 254, 258, 275, 292, 308], "ζ = 1/2*": [-16, -13, 38, 45, 46, 46, 56, 61, 63, 65, 71, 73, 76, 82, 82, 83, 85, 86, 93, 96, 108, 116, 125, 132, 143, 146, 148, 162, 181, 195, 252, 254, 256, 276, 292, 308], "ζ = 1": [-10, 7, 26, 27, 29, 39, 42, 44, 52, 56, 56, 63, 65, 70, 75, 77, 77, 78, 91, 96, 107, 116, 123, 127, 145, 149, 151, 173, 195, 211, 243, 245, 260, 291, 297, 305]}, "(0, ζ, 0)": {"ζ = 0": [-14, 0, 0, 0, 24, 28, 34, 34, 41, 50, 67, 68, 70, 72, 78, 82, 83, 83, 94, 96, 105, 120, 121, 128, 145, 149, 151, 172, 194, 214, 243, 244, 257, 290, 300, 301], "ζ = 1/2*": [-10, 7, 19, 28, 28, 29, 31, 38, 49, 53, 59, 67, 67, 71, 76, 80, 80, 81, 93, 96, 106, 118, 122, 128, 145, 149, 151, 172, 195, 213, 243, 245, 258, 291, 298, 303], "ζ = 1": [-10, 7, 26, 27, 29, 39, 42, 44, 52, 56, 56, 63, 65, 70, 75, 77, 77, 78, 91, 96, 107, 116, 123, 127, 145, 149, 151, 173, 195, 211, 243, 245, 260, 291, 297, 305]}, "(0, 0, ζ)": {"ζ = 0": [0, 0, 0, 20, 24, 28, 34, 34, 50, 51, 52, 67, 70, 72, 76, 78, 82, 83, 94, 96, 105, 119, 120, 128, 149, 151, 169, 176, 206, 209, 243, 244, 257, 277, 300, 307], "ζ = 1/4*": [4, 15, 15, 24, 26, 30, 34, 39, 46, 51, 52, 68, 71, 73, 74, 78, 82, 82, 90, 93, 108, 117, 121, 127, 149, 151, 171, 176, 207, 209, 243, 244, 259, 273, 301, 306], "ζ = 1/2": [10, 10, 22, 22, 32, 32, 37, 37, 50, 50, 60, 60, 73, 73, 76, 76, 82, 82, 88, 88, 112, 112, 125, 125, 150, 150, 174, 174, 208, 208, 244, 244, 266, 266, 304, 304]}}, "density_of_states": {"bin_width_cm-1": 20, "percent_of_modes": [2, 7, 14, 14, 16, 5, 6, 6, 5, 4, 1, 0, 7, 4, 2, 4], "percent_imaginary": 3.3}, "mean_frequency_cm-1": null, "zero_point_energy_meV_per_atom": null, "vibrational_entropy_J_per_K_mol_atoms": null, "isochoric_heat_capacity_J_per_K_mol_atoms": null}, "structure": {"cell": {"a": 4.305, "b": 14.837, "c": 11.296}, "sites": [["Mg", "4c", 0, 0.4584, 0.25], ["Sc", "4a", 0, 0, 0], ["In", "4c", 0, 0.7505, 0.25], ["Te", "4c", 0, 0.0749, 0.25], ["Te", "8f", 0, 0.3652, 0.043]], "relaxed_in": "r²SCAN+rVV10", "starting_structure": "a calculated one from the Open Quantum Materials Database"}, "ground_state": {"method": "r²SCAN+rVV10", "program": "our DFT code", "energy_above_hull_meV_per_atom": 79, "magnetic_order": "none"}, "notes_on_the_results": {"notes": ["There are imaginary modes at 4 of the 6 wavevectors that were calculated. The lowest calculated mode is 15i cm⁻¹ at q = (1/2, 1/2, 0). It has 100% of its kinetic energy on In, and moves the atoms mostly along c. In moves furthest. So the crystal would probably distort at 0 K, unless zero-point motion prevents it. Heat can make such a structure stable, which harmonic phonons can't show.", "The sums over the modes don't count as values, since they need every mode to be real. With every imaginary mode, which is 3.3% of all, taken as a real one of the same size, the sums over the zone give a mean frequency of 120 cm⁻¹, a zero-point energy of 22.3 meV per atom, and at 298 K an entropy of 46.1 and a heat capacity of 24.0 J/(K·mol of atoms). The lowest gap in the spectrum runs from 132 to 143 cm⁻¹."]}, "run_times": {"this_property": ["Our DFT code, r²SCAN+rVV10 single point (12 atoms, 96 k-points): 44 s on 4 vCPUs (Intel Xeon).", "Our DFT code, r²SCAN+rVV10 single point, 54 runs: from 8 s (12 atoms, 96 k-points) to 2.0 min (24 atoms, 48 k-points) on 16 vCPUs, summing to 37 min.", "Our DFT code, r²SCAN DFPT permittivity and Born charges with their ground state (12 atoms, 80 k-points, 240-point k-mesh for the density and further k-points of its own for the field's response): 47 s on 16 vCPUs (AMD EPYC).", "phonopy, phonon spectrum and thermal properties from given force constants (12 atoms): 6 s on 4 vCPUs (Intel Xeon).", "phonopy, phonon density of states from given force constants (12 atoms): 3 s on 4 vCPUs (Intel Xeon).", "phonopy, phonon dispersion from given force constants (12 atoms): 1 s on 4 vCPUs (Intel Xeon).", "Together these used 10 vCPU-hours."]}}